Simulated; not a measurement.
{"formula": "EuReN3", "space_group": "C2/c", "property": "Mössbauer parameters", "of": {"nucleus": "151Eu"}, "method": {"name": "r²SCAN", "program": "dft", "known_error": "In our tests its isomer shifts missed 26 measured ones by 1.3 mm/s on average, of a range of 14."}, "notes": ["The parameters are for atoms at rest. Velocities are for the γ ray of 21.54 keV. The coupling is eQVzz, for the ground level's tabulated quadrupole moment Q of +903 mb (Stone, IAEA, INDC(NDS)-0833, 2021). A site's number counts its element's sites in the structure's order.", "The isomer shift is against EuF₃, from the density at the nucleus by a straight line that is fitted to the measured shifts of 26 sites. It spreads the shifts of Eu(II) about half as widely again as they are measured. For Eu(III) it has held only in oxides and a fluoride. Beside Cl and Br, r²SCAN left that ion partly divalent, and its shift 4 mm/s too low. We haven't compared this nucleus's calculated couplings with measured ones.", "Spin–orbit coupling is left out, which can move the gradients at and beside Eu and Re. In our tests it moved some heavy elements' by next to nothing, and Bi's in Bi₂Se₃ by over half.", "The gradients are those of the magnetic state, whose order, uneven filling of the orbitals or slight distortion can give a site a gradient or an asymmetry that the structure's symmetry forbids.", "The remaining notes are on the crystal's structure and ground state.", "r²SCAN can make the volume of a compound of divalent Eu 5% too small.", "r²SCAN puts europium's filled 4f states too high, so the real gap may be much wider than r²SCAN's.", "The ground state's band edges weren't searched for again with spin–orbit coupling, so its gap with that may be too wide. The ground state's two gaps alone don't show whether spin–orbit coupling has inverted the bands.", "r²SCAN can choose the wrong magnetic order, or give one to a crystal that really has none."], "values": {"sites": {"Eu1": {"isomer_shift_mm_per_s": -6.7, "quadrupole_coupling_mm_per_s": null}, "Eu2": {"isomer_shift_mm_per_s": -10.0, "quadrupole_coupling_mm_per_s": null}}, "mean_isomer_shift_mm_per_s": -8.4}, "structure": {"cell": {"a": 10.822, "b": 9.964, "c": 6.183, "beta": 108.1}, "sites": [["Eu", "4e", 0, 0.0906, 0.25], ["Eu", "4e", 0, 0.6828, 0.25], ["Re", "8f", 0.2093, 0.411, 0.2495], ["N", "8f", 0.1195, 0.111, 0.6596], ["N", "8f", 0.1343, 0.2572, 0.1561], ["N", "8f", 0.1507, 0.4806, 0.4872]], "relaxed_in": "r²SCAN", "starting_structure": "a guess, made by putting other elements into another crystal's structure, and relaxing or resizing it with learned potentials"}, "ground_state": {"method": "r²SCAN", "program": "dft", "energy_above_hull_meV_per_atom": 0, "magnetic_order": "antiferromagnetic"}, "notes_on_the_results": {"notes": ["At Eu1 the calculation gives a quadrupole coupling eQVzz of +9.70 mm/s, from Vzz = +7.72 at 63° to its shortest bond (to N) and η = 0.08, with Vzz in 10²¹ V/m².", "At Eu2 the calculation gives a quadrupole coupling eQVzz of +19.79 mm/s, from Vzz = +15.7 at 90° to its shortest bond (to N) and η = 0.03, with Vzz in 10²¹ V/m².", "No quadrupole coupling is given as a value, since the f shell isn't half full, and this calculation can't be relied on for which of its orbitals are filled.", "No hyperfine field is given, since in our tests at Eu and Gd its contact part was 3 to 8 times the whole measured field."]}, "run_times": {"this_property": ["r²SCAN single point with electric field gradients (40 atoms, 144 k-points, spin-polarised): 6.2 min on 16 vCPUs (Intel Xeon)."]}}